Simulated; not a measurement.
{"formula": "LiSr2Fe2N3", "space_group": "C2/c", "property": "electric field gradients and quadrupole couplings", "method": {"name": "r²SCAN", "program": "dft", "known_error": "In our tests on 74 crystals, none a known magnet or with a U, 83 quadrupole couplings lay typically 10% from the measured ones, but small ones can be far off, and in four salts with nearly degenerate d orbitals Fe's Mössbauer splittings were mostly 1.6 to 3 times too large."}, "notes": ["The gradients are for atoms at rest. Vzz is the tensor's principal value of largest size. A coupling is the size of eQVzz/h, for the isotope's tabulated quadrupole moment Q (Stone, IAEA, INDC(NDS)-0833, 2021). A site's number counts its element's sites in the structure's order.", "The gradients are those of the magnetic state, whose order, uneven filling of the orbitals or slight distortion can give a site a gradient or an asymmetry that the structure's symmetry forbids. Where it makes a site's atoms differ, the largest is given. An NQR line leaves out the hyperfine field of that order, which would split it.", "The remaining notes are on the crystal's structure and ground state.", "r²SCAN can choose the wrong magnetic order, or give one to a crystal that really has none."], "caution": "The crystal's structure or ground state is in some doubt; see the notes after the results.", "structure": {"cell": {"a": 6.56, "b": 11.387, "c": 6.558, "beta": 93.45}, "sites": [["Li", "4e", 0, 0.1855, 0.25], ["Sr", "8f", 0.2452, 0.0664, 0.901], ["Fe", "8f", 0.1305, 0.2956, 0.6076], ["N", "4e", 0, 0.5878, 0.25], ["N", "8f", 0.1375, 0.1389, 0.5152]], "relaxed_in": "r²SCAN", "starting_structure": "a calculated one from the Materials Project"}, "values": {"sites": {"Li": {"Vzz_1e21_V_per_m2": -0.5, "asymmetry": 0.02, "isotope": "7Li", "quadrupole_coupling_size_MHz": 0.48, "highest_NQR_line_MHz": 0.24}, "Sr": {"Vzz_1e21_V_per_m2": -5.42, "asymmetry": 0.64, "isotope": "87Sr", "quadrupole_coupling_size_MHz": 40.0, "highest_NQR_line_MHz": 6.43}, "Fe": {"Vzz_1e21_V_per_m2": 10.1, "asymmetry": 0.67}, "N1": {"Vzz_1e21_V_per_m2": 1.6, "asymmetry": 0.43, "Vzz_axis": "at 88° to its shortest bond (to Fe)", "isotope": "14N", "quadrupole_coupling_size_MHz": 0.789, "highest_NQR_line_MHz": 0.677}, "N2": {"Vzz_1e21_V_per_m2": -1.68, "asymmetry": 0.33, "Vzz_axis": "at 28° to its shortest bond (to Fe)", "isotope": "14N", "quadrupole_coupling_size_MHz": 0.828, "highest_NQR_line_MHz": 0.689}}}, "ground_state": {"method": "r²SCAN", "program": "dft", "energy_above_hull_meV_per_atom": 0, "magnetic_order": "antiferromagnetic"}, "notes_on_the_results": {"notes": ["By Löwdin's projections, N1's p orbital along the axis of Vzz holds 1.42 electrons, and the two across it 1.44 each on average; N2's p orbital along the axis of Vzz holds 1.48 electrons, and the two across it 1.44 each on average. These counts move charge from anions to cations, so they compare only between sites with like neighbours, and to about 0.03 electron. In our tests an imbalance of under 0.2 electron followed the gradient poorly.", "The remaining notes are on the crystal's structure and ground state.", "Without a U, the gap in r²SCAN of a compound with moments on an open d shell can be several times too narrow."]}, "run_times": {"this_property": ["r²SCAN single point with electric field gradients (16 atoms, 180 k-points, spin-polarised): 43 s on 16 vCPUs (AMD EPYC).", "r²SCAN single point (16 atoms, 180 k-points, spin-polarised): 76 s on 16 vCPUs (Intel Xeon).", "Together these used 32 vCPU-minutes."]}}